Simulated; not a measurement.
{"formula": "RbNaTcCl6", "space_group": "P-31c", "property": "band gap", "method": {"name": "HSE06, without phonons or spin–orbit coupling", "program": "dft", "known_error": "In our one test on a magnet of a 4d or 5d metal HSE06's gap was about 2 eV wider than the measured one, and in 44 magnetic insulators of 3d metals it missed by 0.7 eV on average."}, "notes": ["Whether the gap is direct is judged in the zone of the magnetic cell, which is twice as large as the crystal's primitive cell and folds its bands.", "Excitations within a partly filled d shell can absorb light far below this gap.", "The remaining notes are on the crystal's structure and ground state.", "r²SCAN+rVV10 can choose the wrong magnetic order, or give one to a crystal that really has none."], "values": {"band_gap_eV": 3.38, "gap_type": "indirect, but nearly direct", "least_direct_gap_eV": 3.4}, "structure": {"cell": {"a": 6.774, "c": 13.61}, "sites": [["Rb", "2b", 0, 0, 0], ["Na", "2c", "1/3", "2/3", 0.25], ["Tc", "2d", "2/3", "1/3", 0.25], ["Cl", "12i", 0.0433, 0.3897, 0.6488]], "relaxed_in": "r²SCAN+rVV10", "starting_structure": "a calculated one from the Alexandria database"}, "ground_state": {"method": "r²SCAN+rVV10", "program": "dft", "energy_above_hull_meV_per_atom": 65, "band_gap_eV": 2.18, "magnetic_order": "antiferromagnetic"}, "run_times": {"this_property": ["HSE06 single point with band energies (36 atoms, 6 k-points, bands at 8 k-points, spin-polarised): 2.0 min on 32 vCPUs (AMD EPYC)."]}}